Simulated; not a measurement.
{"formula": "Mn2AlB2", "space_group": "Cmmm", "property": "core-level shift in X-ray photoemission", "of": {"line": "Mn 2p", "reference": "ferromagnetic MnP, in space group 62"}, "method": {"name": "r²SCAN without spin–orbit coupling, with a core electron lifted to the Fermi level on one atom in a supercell of 60 atoms, and the valence electrons relaxed (ΔSCF). Our own script subtracts the reference crystal's result", "program": "VASP 6.6.1", "known_error": "Our only tests on magnets were ten lines of Fe, Co, Ni, NiO, Co₃Sn₂S₂, CuBi₂O₄ and VN (to which r²SCAN gives moments), of which divalent Cu's lay 1.5 eV below the measured one, and the others from 0.7 below to 0.4 above, while in ionic oxides without moments most lines were about 1 eV too high."}, "notes": ["A positive shift is a higher binding energy than the reference's. The initial-state part is from the level's depth in the ground state, and the screening part is positive where the hole is screened less well than in the reference. Satellites, vibrations and surfaces are left out.", "The level's depth is from the crystal's own cell, and the screening part from two runs of the supercell with the same settings, with the hole and without. There the hole's atom is a species of its own, and the others may have softer PAW files.", "The reference was calculated at its measured structure.", "The remaining notes are on the crystal's structure and ground state.", "r²SCAN can give a metal moments that are too large, or that the real one lacks, and can choose the wrong order."], "caution": "Some of these results are doubtful; see the notes after them.", "structure": {"cell": {"a": 2.965, "b": 11.079, "c": 2.921}, "sites": [["Mn", "4i", 0, 0.1442, 0], ["Al", "2c", 0.5, 0, 0.5], ["B", "4j", 0, 0.2924, 0.5]], "relaxed_in": "r²SCAN", "starting_structure": "a measured one from the Crystallography Open Database"}, "values": {"binding_energy_from_the_fermi_level_eV": 638.46, "binding_energy_shift_eV": -0.24, "initial_state_part_eV": -0.48, "screening_part_eV": 0.24, "counted_from": "the Fermi level", "reference_counted_from": "the Fermi level"}, "ground_state": {"method": "r²SCAN", "program": "our DFT code", "energy_above_hull_meV_per_atom": 0, "magnetic_order": "antiferromagnetic"}, "notes_on_the_results": {"notes": ["The spins were started in the crystal's antiferromagnetic order. The calculated moment on Mn, if it is real, would split the line into a multiplet. That is left out, since the level is averaged over both spins, so a spectrum's tallest peak may lie elsewhere. The hole changes its atom's valence moment from 2.4 to 2.1 μB. A real line then has satellites, and this is the energy of its best screened part.", "In the reference, the hole changes its atom's moment from 1.9 to 0.3 μB, which is part of the screening there."]}, "run_times": {"this_property": ["VASP, r²SCAN ground state with its core levels, 2 runs (spin-polarised): 4.3 min (10 atoms, 1,120 k-points) and 4.5 min (8 atoms, 896 k-points) on 16 vCPUs (Intel Xeon).", "VASP, r²SCAN ΔSCF core-level binding energy from a ground state and a core-hole run, 2 runs (spin-polarised): 25 min (60 atoms, 45 k-points) and 39 min (32 atoms, 4×4×4 k-mesh) on 16 vCPUs.", "Together these used 19 vCPU-hours.", "Its runs, timed or not, include those on its reference."]}}